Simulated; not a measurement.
{"formula": "Ba4Zn", "space_group": "I4/mmm", "property": "magnetic moments under pressure", "method": {"name": "r²SCAN, from cells of slightly less and more volume with the shape and atoms relaxed, at 0 K", "program": "dft", "known_error": "In our tests of r²SCAN on three strongly magnetic metals, the net moment's fall with pressure was within 12% of the measured one in two of them, but three times too small in YFe₂, and in 29 crystals whose d ln m/d ln V was 1 or more, another meta-GGA found no magnetic order in half, and typically differed by a factor of two in the rest."}, "notes": ["The remaining notes are on the crystal's structure and ground state.", "r²SCAN can give a metal moments that are too large, or that the real one lacks, and can choose the wrong order."], "caution": "Some of these results are doubtful; see the notes after them.", "values": {"log_moment_slope_with_log_volume": 0.23, "hydrostatic_bulk_modulus_GPa": 11.2}, "structure": {"cell": {"a": 4.232, "c": 29.337}, "sites": [["Ba", "4e", 0, 0, 0.1901], ["Ba", "4e", 0, 0, 0.4352], ["Zn", "2a", 0, 0, 0]], "relaxed_in": "r²SCAN", "starting_structure": "a calculated one from the Alexandria database"}, "ground_state": {"method": "r²SCAN", "program": "dft", "energy_above_hull_meV_per_atom": 7, "magnetic_order": "antiferromagnetic"}, "notes_on_the_results": {"notes": ["With 2% less and more volume (steps of 0.02 in ln V), and the shape and atoms relaxed, in the same magnetic order, the pressure changes by +0.23 and −0.22 GPa, which is a bulk modulus of 11.2 GPa. Each 1% of volume changes a by 0.30% and c by 0.39%.", "The integral of the spin density's size, which is 0.42 μB per atom, changes by −0.46% when squeezed and by +0.44% when stretched, so d ln m/d ln V is 0.23.", "Its elastic constants didn't settle whether the structure is mechanically stable, and these results are for it with its symmetry kept.", "The remaining notes are on the crystal's structure and ground state.", "In its magnetic order, a distortion strains the crystal by up to 0.7% and shifts atoms by up to 0.04 Å, which is averaged out in the structure that is given."]}, "run_times": {"this_property": ["r²SCAN relaxation in a fixed cell, 9 runs (10 atoms, 192 k-points, spin-polarised): from 72 s (1 step) to 2.4 min (3 steps) on 16 vCPUs (AMD EPYC), summing to 16 min."]}}